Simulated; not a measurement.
{"guest": "O", "face": "RuAl(100)", "about": "O in place of Al, from the face inwards. That bears on whether it gathers at the face of a growing film of RuAl, or is buried in it. The face was cut from the crystal with a = 2.99 Å, with Al outermost.", "method": "Plane-wave PAW DFT in VASP 6.6.1, with its usual datasets at 450 eV. rev-vdW-DF2 made the structures, from the proposals of the learned potential PET-MAD. RPBE, BEEF-vdW and r²SCAN+rVV10 are single points on those, with all lengths scaled to each one's own lattice. The face is an ideal one, in a small cell with no other defect, and energies are electronic unless they say otherwise. The slab is Al40Ru32, 11.8 Å thick with its lowest 24 atoms held, in a cell of 0.72 nm² by 25.5 Å. Its k-mesh is 3×3 for structures and 4×4 shifted for energies, which are extrapolated from a Gaussian smearing of 0.2 eV, and have a dipole correction. The slab's runs have no spin, and each state was tested for a magnet from one start in rev-vdW-DF2. Against rev-vdW-DF2's, lengths are +1.0% in RPBE, +0.6% in BEEF-vdW, -0.4% in r²SCAN+rVV10. The guest is counted from H2O less H2, in the gas, and the atom that it replaces from solid Al, which needn't be in equilibrium with this compound.", "search": "One Al atom was replaced in each of 3 of its planes. At each site, PET-MAD relaxed 32 starts up to 1.5 Å off the site, and DFT the lowest one or two that stayed within 2.4 Å of it and left the other atoms on theirs. Any structure in which whole planes of the film had slid was set aside, even if lower, since these values are for the unfaulted film. The guest may be lower between the atoms, on top of the face, or where a neighbour has filled the site, none of which is sought here, and nor is any barrier.", "known_errors": ["Our check against measurements, mostly quoted ones, had only lone atoms in pure metals, with no halogen and only two on a lattice site. It added the interstitials' zero-point energies. For the deepest H's energy against the enthalpy of solution in the bulk, in 14 cases (H), rev-vdW-DF2 was off by a mean 0.11 eV (24% of their mean size), and by 21% in the changes between them, which met our mark. The first figure is 42% in RPBE, 52% in BEEF-vdW and 23% in r²SCAN+rVV10. For the face's state against the deepest, beside the enthalpy of segregation, in 15 cases (C, S, Si and H), rev-vdW-DF2 was off by a mean 0.29 eV (23% of their mean size), and by 56% in the changes between them, which missed our mark. The first figure is 25% in RPBE, 25% in BEEF-vdW and 30% in r²SCAN+rVV10. Those on a lattice site were off by 0.70 eV (50%) and 0.75 eV (79%), against measurements that we had marked beforehand as weak.", "In random samples, the differences between a case's states and tops moved by a mean 0.01 eV (1% of their mean size) and at most 0.10 eV, in 174 cases, with two more k-points each way in rev-vdW-DF2. Lone atoms' formation energies then moved by a mean 0.01 eV (1% of their mean size) and at most 0.14 eV, in 171 cases. The Bader charges' grid wasn't tested.", "Our DFT code, a second code with its own datasets, differed on the energies between states and tops by a mean 0.02 eV (1% of their mean size) and at most 0.14 eV, in 122 cases, and in r²SCAN+rVV10 by a mean 0.02 eV (1% of their mean size) and at most 0.15 eV, in 122 cases. It didn't repeat the formation energies.", "On lattice sites, a larger slab moved those differences in rev-vdW-DF2 by a mean 0.11 eV (13% of their mean size) and at most 0.53 eV, in 18 cases, and the formation energies by a mean 0.09 eV (5% of their mean size) and at most 0.59 eV, in 20 cases.", "Between the atoms, a larger slab moved those differences in rev-vdW-DF2 by a mean 0.08 eV (4% of their mean size) and at most 0.37 eV, in 9 cases, and the formation energies by a mean 0.05 eV (4% of their mean size) and at most 0.20 eV, in 9 cases.", "With three times the starts, on the same potential, 1 of 119 states and 1 of 15 tops were new or over 0.05 eV lower."], "sites": [{"site_under_the_outermost_atoms_Å": 0.0, "the_guest_lies": "beside or over the vacancy, rather than in it", "formation_energy_eV": {"rev-vdW-DF2": 2.17, "RPBE": 2.47, "BEEF-vdW": 2.16, "r²SCAN+rVV10": 2.47, "range": "0.31 eV, 13% of their mean size", "signs": "agree"}, "energy_over_that_at_5.8_Å_eV": {"rev-vdW-DF2": -2.57, "RPBE": -2.7, "BEEF-vdW": -2.78, "r²SCAN+rVV10": -2.5, "range": "0.28 eV, 11% of their mean size", "signs": "agree"}, "in_rev-vdW-DF2": {"move_off_the_site_Å": 1.52, "height_over_the_clean_face's_outermost_atoms_Å": 0.39, "nearest_neighbours_Å": {"Al": [1.76], "Ru": [2.14, 2.14]}, "bader_charge_e": -1.2, "largest_move_of_a_film_atom_Å": 0.27, "it_and_its_neighbours_Å": "O 0.00 0.00 0.39; Al 1.23 1.23 0.15; Ru -1.01 1.00 -1.21; Ru 1.00 -1.01 -1.21"}}, {"site_under_the_outermost_atoms_Å": 2.8, "the_guest_lies": "beside or over the vacancy, rather than in it", "formation_energy_eV": {"rev-vdW-DF2": 4.51, "RPBE": 4.96, "BEEF-vdW": 4.72, "r²SCAN+rVV10": 4.78, "range": "0.45 eV, 9% of their mean size", "signs": "agree"}, "energy_over_that_at_5.8_Å_eV": {"rev-vdW-DF2": -0.23, "RPBE": -0.22, "BEEF-vdW": -0.23, "r²SCAN+rVV10": -0.19, "range": "0.04 eV, 18% of their mean size", "signs": "agree"}, "in_rev-vdW-DF2": {"move_off_the_site_Å": 1.32, "height_over_the_clean_face's_outermost_atoms_Å": -4.14, "nearest_neighbours_Å": {"Al": [1.85], "Ru": [2.11, 2.11, 2.11, 2.11]}, "bader_charge_e": -1.15, "largest_move_of_a_film_atom_Å": 0.19, "it_and_its_neighbours_Å": "O 0.00 0.00 -4.14; Al 0.00 0.00 -5.99; Ru 0.00 2.11 -4.23; Ru 2.11 0.00 -4.23; Ru 0.00 -2.11 -4.23; Ru -2.11 0.00 -4.23"}}, {"site_under_the_outermost_atoms_Å": 5.8, "the_guest_lies": "beside or over the vacancy, rather than in it", "formation_energy_eV": {"rev-vdW-DF2": 4.73, "RPBE": 5.17, "BEEF-vdW": 4.95, "r²SCAN+rVV10": 4.98, "range": "0.44 eV, 9% of their mean size", "signs": "agree"}, "in_rev-vdW-DF2": {"move_off_the_site_Å": 1.39, "height_over_the_clean_face's_outermost_atoms_Å": -5.79, "nearest_neighbours_Å": {"Al": [1.84], "Ru": [2.1, 2.1, 2.11, 2.11]}, "bader_charge_e": -1.16, "largest_move_of_a_film_atom_Å": 0.24, "it_and_its_neighbours_Å": "O 0.00 0.00 -5.79; Al 1.30 -1.30 -5.80; Ru -1.00 -1.10 -4.31; Ru 1.10 1.00 -4.31; Ru 1.10 1.01 -7.28; Ru -1.01 -1.10 -7.28"}}], "doubts": ["Some of these results are doubtful; see the notes after them."], "notes_on_the_results": {"doubts": ["The state at 0.0 Å isn't the lowest that was found. A structure with the guest over 2.4 Å from the site lies 0.90 eV lower, in rev-vdW-DF2 on the structures' mesh, and such structures weren't sought for themselves."]}, "run_times": ["rev-vdW-DF2 single points on a crystal at several volumes in VASP, 2 runs (1 to 2 atoms): 364 to 379 s each on 16 vCPUs (AMD EPYC).", "RPBE single points on a crystal at several volumes in VASP, 2 runs (1 to 2 atoms): 19 to 29 s each on 16 vCPUs (AMD EPYC).", "BEEF-vdW single points on a crystal at several volumes in VASP, 2 runs (1 to 2 atoms): 347 to 378 s each on 16 vCPUs (AMD EPYC).", "r²SCAN+rVV10 single points on a crystal at several volumes in VASP, 2 runs (1 to 2 atoms): 96 to 100 s each on 16 vCPUs (AMD EPYC).", "a search with the learned potential PET-MAD, 4 runs (72 atoms): 42 to 90 s each on 16 vCPUs (AMD EPYC).", "rev-vdW-DF2 relaxation of a slab in VASP, with the learned potential PET-MAD choosing the steps, 7 runs (72 atoms): 925 to 1,344 s each on 16 vCPUs (AMD EPYC, Intel Xeon).", "rev-vdW-DF2 single point on a slab in VASP, with Bader's charges by critic2, 5 runs (72 atoms): 569 to 800 s each on 16 vCPUs (AMD EPYC).", "RPBE, BEEF-vdW and r²SCAN+rVV10 single points on a slab in VASP, 4 runs (72 atoms): 2,312 to 6,156 s each on 16 vCPUs (AMD EPYC, Intel Xeon).", "rev-vdW-DF2 test for spin in VASP, 4 runs (72 atoms): 1,519 to 2,511 s each on 16 vCPUs (AMD EPYC).", "rev-vdW-DF2 relaxation of a molecule, and its single points in four functionals, in VASP, 2 runs (2 to 3 atoms): 132 to 209 s each on 16 vCPUs (AMD EPYC)."]}